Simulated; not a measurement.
{"step": "C2H2* → 2 CH*", "face": "Mo(321)", "about": "Part of a network of reactions for the thermal atomic layer deposition of Mo on itself. The slab was cut from the crystal at rev-vdW-DF2's lattice (a = 3.149 Å), and is 8.2 Å thick, with its lowest 45% of atoms held. It has narrow (110) terraces, between close-packed steps. In rev-vdW-DF2's tests of this slab with Cl, CO and an adatom, a finer k-mesh than the energies' moved an energy of adsorption by up to 0.02 eV (0.9%), a wider cell (where the site was the same) by 0.010 eV (0.5%), and more held layers by 0.007 eV (0.4%), where the percentages are of those energies' mean size.", "method": "Plane-wave PAW DFT in our DFT code. rev-vdW-DF2 made the structures and vibrations, from starts that learned potentials proposed, and r²SCAN+rVV10, optB88-vdW and RPBE are single points on those structures. optB88-vdW is close kin to rev-vdW-DF2, so their agreement shows little, and RPBE has no dispersion, so it binds large fragments too weakly. A star marks what is adsorbed. Each fragment is alone in its cell on a clean face, where a film that grows is crowded and rough. Energies are electronic, with no zero-point energy unless they say so. The slab is Mo66, with its lowest 30 atoms held, in a cell of 1.11 nm² by 22.5 Å, with a dipole correction. Its k-mesh is 2×2 shifted for structures and 3×3 for energies, which are extrapolated from a Gaussian smearing of 0.2 eV. Each energy had a search for lower electronic states. rev-vdW-DF2's also tested for a magnet, and the other methods have spin only where it found one. Wavenumbers are with the slab held still, so by the reduced mass the stretch of a bond to one of its atoms is too low, by up to about half where that atom is much the lighter. Reactants and products are each at their lowest found, and apart, from runs that aren't among those timed here. Free molecules and solids were relaxed in rev-vdW-DF2 too, in cells and meshes of their own, and each method has one cutoff for them and the slab. Atoms count as bonded within 1.22 times the sum of their covalent radii plus 0.1 Å, and hollows of different stacking aren't told apart.", "search": "The learned potential PET-MAD began 18 scans and 40 guesses with the bonds half made, and refined the lowest, which it also tried at 24 other places. Another learned potential climbed from 32 copies of the lowest tops. DFT tried 3 of the lowest paths, and a lower one may exist. Moves between sites and conformers are taken to be faster than the step. One calculator jumped between all these structures, which is the likely cause of any warning on its trajectory's energy.", "known_errors": ["Against 15 barriers of small molecules on Ru, Rh, Ir and NiAl, derived from measurements (three are those of functionals that match molecular beams, one of them RPBE), the mean absolute error was 0.41 eV (46% of the mean size) in rev-vdW-DF2, 0.50 (55%) in r²SCAN+rVV10, 0.35 (39%) in optB88-vdW and 0.16 (18%) in RPBE. On average rev-vdW-DF2 put the 7 from the gas 0.56 eV (77%) too low, the 5 splittings on the surface 0.29 eV (31%) too low and the 3 recombinations 0.28 eV (22%) too high. In rev-vdW-DF2, 29 differences between them of over 0.2 eV (0.87 on average) were 58% off, and 86% had the right sign. So rev-vdW-DF2 missed our pass mark (0.2 eV and 25%, with differences under 50% off and 85% right in sign). RPBE met it. Trends between faces are barely tested. No measured case had a halogen, a precursor or a large ligand, or was on Mo or a silicide.", "A random 162 steps were searched again on PET-MAD alone, about three times as hard and from another seed. In rev-vdW-DF2 its top was over 0.1 eV lower (about 14% of a typical barrier) in 24, and that much higher in 11. Only 10 of the lower ones were converged saddles that lead to the products, and those were at most 0.5 eV lower.", "As a test of the program alone, VASP made r²SCAN+rVV10 single points on the same structures for 1099 steps of smaller fragments without spin. Its barriers differed from our DFT code's by a mean 0.004 eV (0.6% of their mean size), and by at most 0.03."], "outcome": "The top is a saddle that was converged on DFT's forces, with a negative curvature along its mode. DFT relaxations from its two sides gave the structures before and after it. Those could stop at 0.05 eV/Å, so either may be a shelf and no true minimum.", "top_above_the_reactants_eV": {"rev-vdW-DF2": 1.26, "r²SCAN+rVV10": 1.37, "optB88-vdW": 1.31, "RPBE": 1.46, "range": "0.20 eV, 15% of their mean size (0.11 eV without RPBE)"}, "top_above_the_free_molecule_eV": {"rev-vdW-DF2": -2.58, "r²SCAN+rVV10": -2.8, "optB88-vdW": -2.37, "RPBE": -1.69, "range": "1.11 eV, 47% of their mean size (0.43 eV without RPBE)", "signs": "agree"}, "reaction_energy_eV": {"rev-vdW-DF2": 0.14, "r²SCAN+rVV10": 0.17, "optB88-vdW": 0.19, "RPBE": 0.33, "range": "0.19 eV, 92% of their mean size (0.05 eV without RPBE)", "signs": "agree"}, "rates": {"about": "By transition-state theory, at kT/h over the highest in free energy of the top and the two sides, with no tunnelling, diffusion or count of equivalent paths. Where two fragments meet, a constant is per site, and is to be multiplied by both coverages. The adsorbate's atoms vibrate harmonically on a rigid slab, with imaginary modes and those under 50 cm⁻¹ raised to that, which understates the entropy of what is loosely bound.", "°C": [200, 300, 400], "forward": {"rev-vdW-DF2_zero_point_change_to_the_top_eV": -0.1, "rev-vdW-DF2_prefactor_over_the_top_at_300_°C_per_s": "1.5e+13", "log10_rate_constant_per_s": {"rev-vdW-DF2": [0.7, 3.0, 4.6], "r²SCAN+rVV10": [-0.5, 1.9, 3.7], "optB88-vdW": [0.2, 2.5, 4.2], "RPBE": [-1.5, 1.2, 3.0], "range": [2.2, 1.8, 1.6], "range_without_RPBE": [1.2, 1.1, 0.9]}}, "backward": {"rev-vdW-DF2_zero_point_change_to_the_top_eV": 0.03, "rev-vdW-DF2_prefactor_over_the_top_at_300_°C_per_s": "5.6e+12", "log10_rate_constant_per_s": {"rev-vdW-DF2": [0.6, 2.7, 4.2], "r²SCAN+rVV10": [-0.4, 1.9, 3.5], "optB88-vdW": [0.5, 2.6, 4.1], "RPBE": [0.4, 2.6, 4.1], "range": [1.0, 0.8, 0.7], "range_without_RPBE": [1.0, 0.8, 0.7]}}, "from_the_gas": {"about": "Of an ideal gas that is trapped at every collision, and then either leaves or takes this step, on 15 sites a nm².", "collisions_per_site_and_s_at_10_Pa": [16000.0, 14000.0, 13000.0], "log10_chance_per_collision": {"rev-vdW-DF2": [0.0, 0.0, 0.0], "r²SCAN+rVV10": [0.0, 0.0, 0.0], "optB88-vdW": [0.0, 0.0, 0.0], "RPBE": [0.0, 0.0, 0.0], "range": [0.0, 0.0, 0.0], "range_without_RPBE": [0.0, 0.0, 0.0]}}}, "in_rev-vdW-DF2": {"apart": {"C2H2*": "C to 3 Mo (×2)", "CH*": "C to 4 Mo"}, "along_the_path": {"before": {"eV_against_the_top_on_the_structures_mesh": -0.61, "parting_C1–C3_Å": 1.46, "bonded": "C to 4 Mo; C to 3 Mo"}, "top": {"eV_against_the_top_on_the_structures_mesh": 0.0, "parting_C1–C3_Å": 2.02, "bonded": "C to 4 Mo; C to 3 Mo"}, "after": {"eV_against_the_top_on_the_structures_mesh": -1.02, "parting_C1–C3_Å": 3.01, "bonded": "C to 4 Mo (×2)"}}, "at_the_top": {"bonds_to_the_slab_Å": {"C1–Mo(s)": [2.19, 2.21, 2.23, 2.34], "C3–Mo(s)": [2.07, 2.16, 2.26]}, "own_bonds_Å": {"C1–H2": 1.11, "C3–H4": 1.1}, "bader_charge_e": -1.56, "bader_charges_e": {"C1": -0.87, "H2": 0.05, "C3": -0.79, "H4": 0.05}, "work_function_eV": {"clean": 4.45, "with_it": 4.31}, "d_band_centre_of_the_bonded_atoms_when_clean_eV": -0.21, "largest_move_of_a_slab_atom_Å": 0.13, "wavenumbers_cm-1": "408i 214 316 354 467 516 573 695 872 889 2901 2989", "structure_Å": "C1 0.00 0.00 0.20; H2 -0.14 -0.06 1.30; C3 1.86 -0.77 0.31; H4 1.75 -1.11 1.35; Mo(s) -1.27 0.74 -1.42; Mo(s) 0.74 -1.25 -1.48; Mo(s) 1.61 1.28 -0.62; Mo(s) -1.32 -1.92 0.01; Mo(s) 3.66 -0.59 -0.69"}}, "notes": ["No barrier was sought between the gas and its adsorbed state."], "run_times": ["a search for a fragment's poses with the learned potential PET-MAD (70 atoms): 85 s on 16 vCPUs (AMD EPYC).", "a search for a step's saddles with the learned potential PET-MAD (70 atoms): 688 s on 16 vCPUs (Intel Xeon).", "rev-vdW-DF2 search for a saddle and its ends in our DFT code, with the learned potential PET-MAD choosing the steps (70 atoms): 746 s on 16 vCPUs (AMD EPYC).", "rev-vdW-DF2 relaxation of a slab in our DFT code (66 atoms): 29 s on 16 vCPUs (AMD EPYC).", "rev-vdW-DF2 single point on a slab in our DFT code, with a search for lower electronic states, 3 runs (66 to 70 atoms): 15 to 298 s each on 16 vCPUs (AMD EPYC).", "r²SCAN+rVV10 single point on a slab in our DFT code, with a search for lower electronic states, 2 runs (66 to 70 atoms): 109 to 162 s each on 16 vCPUs (AMD EPYC).", "optB88-vdW single point on a slab in our DFT code, with a search for lower electronic states, 2 runs (66 to 70 atoms): 31 to 158 s each on 16 vCPUs (AMD EPYC, Intel Xeon).", "RPBE single point on a slab in our DFT code, with a search for lower electronic states, 2 runs (66 to 70 atoms): 29 to 46 s each on 16 vCPUs (AMD EPYC).", "searches for saddles and their ends with a learned potential, and not DFT (70 atoms): 10 s on one shared H100.", "rev-vdW-DF2 force constants of an adsorbate by finite differences in our DFT code (70 atoms): 347 s on 16 vCPUs (AMD EPYC)."]}